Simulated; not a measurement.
{"material": "amorphous Si₄₁Al₃₄Sc₂₅ oxide", "family": "silicate, aluminate and oxynitride glasses", "design": {"Al": 34, "Mg": 0, "Sr": 0, "La": 0, "Y": 0, "Sc": 25, "Ta": 0, "Ti": 0, "nitrogen": 0}, "nominal_atomic_percent": {"Si": 15.16, "Al": 12.57, "Sc": 9.24, "O": 63.03}, "method": "A learned potential (a NEP fitted to r²SCAN) cooled 16 melts of about 402 atoms from 3660 K at 7 K/ps in LAMMPS. Anions were kept from pairing in the melts, and any percentage of N in the name is of the anions. The densities and neighbours are the potential's, at 300 K, over the 16 that stayed amorphous. The mean coordination counts the anions around a cation, which lie within 2.4 Å of Al, 2.75 Å of Sc and 2.1 Å of Si. The neighbours are counted in the same way. The rest are means over small cells, which the potential quenched faster. r²SCAN in the DFT code relaxed the atoms without spin, in a cell whose volume the potential had set, and HSE06 was run on the result. A gap lies between a cell's highest filled and lowest empty levels at Γ, so tail and defect states count. The formation energy is from the elements' crystals and O₂ and N₂ molecules, with no correction. The quench is many orders of magnitude faster than any real melt's, and the glass has no hydrogen or pores, so a deposited film may be denser or lighter. This composition may crystallise or unmix when it is really melted.", "check_against_measurements": {"summary": "This method's density was compared with 56 measurements on bulk silicate, aluminate and oxynitride glasses, of which 23 were new after the potential's last refit. It was 4% low on average and 11% low at worst, in the only glass with Ta, and a change between two glasses was off by 3.7% (root mean square). Only one glass had Ti, and every one with nitrogen also had Mg, Sr, Sc, Y or La. The number density is the same quantity over the known mean mass, so it has the same errors. No deposited film was compared, and nor was any gap, formation energy or coordination number.", "properties": {"density": {"bar": "met", "least_change_taken_as_resolved": "8%"}, "number density": {"bar": "met", "least_change_taken_as_resolved": "8%"}}}, "density_g_per_cm3": {"mean": 2.794, "standard_error": 0.012}, "atoms_per_nm3": {"mean": 76.875, "standard_error": 0.334}, "mean_coordination": {"mean": 4.551, "standard_error": 0.013}, "formation_energy_ev_per_atom": {"mean": -3.158, "standard_error": 0.012}, "r2scan_gap_ev": {"mean": 4.372, "standard_error": 0.071}, "hse06_gap_ev": {"mean": 5.671, "standard_error": 0.051}, "each_glass_density_g_per_cm3": [2.817, 2.765, 2.838, 2.88, 2.721, 2.791, 2.707, 2.811, 2.738, 2.787, 2.788, 2.847, 2.764, 2.766, 2.835, 2.85], "neighbours": {"Al": {"O": {"number": 4.309, "distance_angstrom": 1.807}}, "Sc": {"O": {"number": 5.771, "distance_angstrom": 2.172}}, "Si": {"O": {"number": 4.008, "distance_angstrom": 1.631}}}, "small_cells": {"asked": 6, "relaxed": 6, "with_hse06": 6, "whose_relaxation_ended_early": 0, "with_crystalline_order": 0}, "run_times": ["a learned potential's quench at 7 K/ps in LAMMPS, 4 melts to a run, 4 runs (403 atoms): 3,158 to 3,346 s each on 4 vCPUs (Intel Xeon).", "a learned potential's quench of 6 small cells in LAMMPS (81 atoms): 206 s on 4 vCPUs (AMD EPYC).", "r²SCAN relaxation, 6 runs (79 to 81 atoms): 28 to 59 s each on 16 vCPUs (AMD EPYC, Intel Xeon).", "r²SCAN single point, 6 runs (79 to 81 atoms): 5 to 16 s each on 16 vCPUs (AMD EPYC, Intel Xeon).", "HSE06 single point, 6 runs (79 to 81 atoms): 12 to 39 s each on 16 vCPUs (AMD EPYC, Intel Xeon)."]}